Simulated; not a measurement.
{"series": "Ions by the loss of Cl from MnCl(CO)ₙ, in the gas", "what_changes": "the number of CO ligands, n", "about": "These values are gathered from the members' own records, and the series may have further members that aren't given here. A pair of members is compared in the methods that have both. The methods disagree on it if two put it in opposite orders, each by more than any stated margin, and it's otherwise too close to tell if one is within that margin. Signs are counted likewise. A percentage is null where the mean size is within the margin. Agreement between methods doesn't show that they're right.", "quantities": [{"quantity": "the threshold at 0 K of dissociative attachment, with the electron on what is lost, in eV", "methods_and_checks": ["A threshold is the least energy that an electron has to bring for the parts at rest, with no barrier or resonance calculated, and a negative one means that the step gives out energy. Single points in PySCF, in a triple-zeta basis with diffuse functions (quadruple zeta for CCSD(T)), on ωB97X-D3(BJ) structures, with a shared spin–orbit shift and, unless the value is vertical, zero-point energy. A member may never have been made. Each ion has the lowest form that any start reached. Other isomers weren't searched for, and may lie lower. Thresholds of attachment aren't checked against measurements."], "members": [{"member": "e⁻ + MnCl → Mn + Cl⁻", "ωB97M-V": -0.26, "PBE0-D3(BJ)": 0.23, "r²SCAN-D4": 0.52, "B2GP-PLYP-D3(BJ)": -0.1, "CCSD(T)": -0.06}, {"member": "e⁻ + MnCl(CO) → Mn(CO) + Cl⁻", "note": "Mn(CO) has its CO only loosely held, 4.1 Å from Mn at the nearest, with no true bond. In the reference determinant of CCSD(T), MnCl(CO) is a mixture of spins (⟨S²⟩ is 6.62, against 6.00 for a pure quintet), which makes CCSD(T) and B2GP-PLYP-D3(BJ) less sure.", "ωB97M-V": 0.34, "PBE0-D3(BJ)": 0.96, "r²SCAN-D4": 1.48, "B2GP-PLYP-D3(BJ)": 0.19, "CCSD(T)": 0.31}, {"member": "e⁻ + MnCl(CO)2 → Mn(CO)2 + Cl⁻", "note": "In the reference determinant of B2GP-PLYP-D3(BJ), MnCl(CO)2 is a mixture of spins (⟨S²⟩ is 6.59, against 6.00 for a pure quintet), which makes B2GP-PLYP-D3(BJ) less sure. In the reference determinant of CCSD(T), Mn(CO)2 is a mixture of spins (⟨S²⟩ is 4.17, against 3.75 for a pure quartet), which makes CCSD(T) and B2GP-PLYP-D3(BJ) less sure.", "ωB97M-V": 0.93, "PBE0-D3(BJ)": 0.6, "r²SCAN-D4": 0.23, "B2GP-PLYP-D3(BJ)": 0.36, "CCSD(T)": 0.75}, {"member": "e⁻ + MnCl(CO)3 → Mn(CO)3 + Cl⁻", "note": "ωB97M-V is 0.42 eV from CCSD(T) for this value, so the main value is unsure. The double hybrid lies 0.65 eV outside the other functionals' range for this value. Either side may be wrong, as where one determinant describes a species badly. Its own record has more doubts.", "ωB97M-V": 0.62, "PBE0-D3(BJ)": 0.41, "r²SCAN-D4": 0.79, "B2GP-PLYP-D3(BJ)": 1.44, "CCSD(T)": 1.04}, {"member": "e⁻ + MnCl(CO)4 → Mn(CO)4 + Cl⁻", "note": "The quartet of Mn(CO)4 lies too close to its doublet to be sure of its spin. In the reference determinant of B2GP-PLYP-D3(BJ), Mn(CO)4 is a mixture of spins (⟨S²⟩ is 1.08, against 0.75 for a pure doublet), which makes B2GP-PLYP-D3(BJ) less sure.", "ωB97M-V": 0.45, "PBE0-D3(BJ)": 0.18, "r²SCAN-D4": 0.23, "B2GP-PLYP-D3(BJ)": 0.43}, {"member": "e⁻ + MnCl(CO)5 → Mn(CO)5 + Cl⁻", "ωB97M-V": -0.19, "PBE0-D3(BJ)": -0.46, "r²SCAN-D4": -0.52, "B2GP-PLYP-D3(BJ)": -1.03}], "agreement": {"margin": 0.05, "all methods": {"on_each_member's_sign": {"agree": 5, "disagree": 1}, "on_each_pair's_order": {"agree": 7, "disagree": 8}}, "PBE0-D3(BJ) against ωB97M-V": {"on_each_member's_sign": {"agree": 5, "disagree": 1}, "on_each_pair's_order": {"agree": 10, "disagree": 4, "too_close_to_tell": 1}, "mean_difference": 0.005, "mean_absolute_difference_as_percent_of_the_mean_size": 78.5, "mean_absolute_difference_in_changes_between_members_as_percent_of_their_mean_size": 83.5}, "r²SCAN-D4 against ωB97M-V": {"on_each_member's_sign": {"agree": 5, "disagree": 1}, "on_each_pair's_order": {"agree": 7, "disagree": 7, "too_close_to_tell": 1}, "mean_difference": 0.14, "mean_absolute_difference_as_percent_of_the_mean_size": 119.7, "mean_absolute_difference_in_changes_between_members_as_percent_of_their_mean_size": 152.2}, "B2GP-PLYP-D3(BJ) against ωB97M-V": {"on_each_member's_sign": {"agree": 6, "disagree": 0}, "on_each_pair's_order": {"agree": 12, "disagree": 3}, "mean_difference": -0.1, "mean_absolute_difference_as_percent_of_the_mean_size": 91.8, "mean_absolute_difference_in_changes_between_members_as_percent_of_their_mean_size": 125.1}, "CCSD(T) against ωB97M-V": {"on_each_member's_sign": {"agree": 4, "disagree": 0}, "on_each_pair's_order": {"agree": 5, "disagree": 1}, "mean_difference": 0.102, "mean_absolute_difference_as_percent_of_the_mean_size": 38.6, "mean_absolute_difference_in_changes_between_members_as_percent_of_their_mean_size": 52.7}}}, {"quantity": "the threshold at 0 K of dissociative ionisation, in eV", "methods_and_checks": ["A threshold is the least energy that an electron has to bring for the parts at rest, with no barrier or resonance calculated, and a negative one means that the step gives out energy. Single points in PySCF, in a triple-zeta basis with diffuse functions (quadruple zeta for CCSD(T)), on ωB97X-D3(BJ) structures, with a shared spin–orbit shift and, unless the value is vertical, zero-point energy. A member may never have been made. Each ion has the lowest form that any start reached. Other isomers weren't searched for, and may lie lower. The check that follows covers only the members that are marked as within it. On 16 measured thresholds of dissociative ionisation (of halomethanes, three hydrides and three carbonyls), ωB97M-V is off by a mean of 0.25 eV (2.1%), which passes the limit of 3% that was set beforehand, as do its trends."], "members": [{"member": "e⁻ + MnCl → Mn⁺ + Cl + 2 e⁻", "ωB97M-V": 10.89, "PBE0-D3(BJ)": 10.87, "r²SCAN-D4": 11.05, "B2GP-PLYP-D3(BJ)": 10.77, "CCSD(T)": 10.87}, {"member": "e⁻ + MnCl(CO) → Mn(CO)⁺ + Cl + 2 e⁻", "note": "In the reference determinant of CCSD(T), MnCl(CO) is a mixture of spins (⟨S²⟩ is 6.62, against 6.00 for a pure quintet), which makes CCSD(T) and B2GP-PLYP-D3(BJ) less sure.", "ωB97M-V": 11.04, "PBE0-D3(BJ)": 11.08, "r²SCAN-D4": 11.45, "B2GP-PLYP-D3(BJ)": 10.53, "CCSD(T)": 10.77}, {"member": "e⁻ + MnCl(CO)2 → Mn(CO)2⁺ + Cl + 2 e⁻", "note": "In the reference determinant of B2GP-PLYP-D3(BJ), MnCl(CO)2 is a mixture of spins (⟨S²⟩ is 6.59, against 6.00 for a pure quintet), which makes B2GP-PLYP-D3(BJ) less sure.", "ωB97M-V": 10.67, "PBE0-D3(BJ)": 10.77, "r²SCAN-D4": 11.01, "B2GP-PLYP-D3(BJ)": 10.37, "CCSD(T)": 10.8}, {"member": "e⁻ + MnCl(CO)3 → Mn(CO)3⁺ + Cl + 2 e⁻", "note": "ωB97M-V is 0.67 eV from CCSD(T) for this value, so the main value is unsure. CCSD(T) is unsure, since its triples move it by 1.38 eV for this value.", "ωB97M-V": 10.44, "PBE0-D3(BJ)": 10.61, "r²SCAN-D4": 11.66, "B2GP-PLYP-D3(BJ)": 11.41, "CCSD(T)": 11.12}, {"member": "e⁻ + MnCl(CO)4 → Mn(CO)4⁺ + Cl + 2 e⁻", "note": "The methods disagree on the spin of Mn(CO)4⁺: the triplet is lower in r²SCAN-D4 and B2GP-PLYP-D3(BJ), by up to 0.14 eV. The relaxed Mn(CO)4⁺ is taken as the quintet in every method. The methods disagree on the spin of Mn(CO)4⁺: the singlet is lower in r²SCAN-D4, by up to 0.07 eV. The relaxed Mn(CO)4⁺ is taken as the quintet in every method.", "ωB97M-V": 10.5, "PBE0-D3(BJ)": 10.77, "r²SCAN-D4": 11.72, "B2GP-PLYP-D3(BJ)": 11.69}, {"member": "e⁻ + MnCl(CO)5 → Mn(CO)5⁺ + Cl + 2 e⁻", "ωB97M-V": 10.47, "PBE0-D3(BJ)": 10.64, "r²SCAN-D4": 10.96, "B2GP-PLYP-D3(BJ)": 10.97}], "agreement": {"margin": 0.05, "all methods": {"on_each_member's_sign": {"agree": 6, "disagree": 0}, "on_each_pair's_order": {"agree": 1, "disagree": 10, "too_close_to_tell": 4}}, "PBE0-D3(BJ) against ωB97M-V": {"on_each_member's_sign": {"agree": 6, "disagree": 0}, "on_each_pair's_order": {"agree": 12, "disagree": 0, "too_close_to_tell": 3}, "mean_difference": 0.122, "mean_absolute_difference_as_percent_of_the_mean_size": 1.2, "mean_absolute_difference_in_changes_between_members_as_percent_of_their_mean_size": 43.1}, "r²SCAN-D4 against ωB97M-V": {"on_each_member's_sign": {"agree": 6, "disagree": 0}, "on_each_pair's_order": {"agree": 5, "disagree": 6, "too_close_to_tell": 4}, "mean_difference": 0.64, "mean_absolute_difference_as_percent_of_the_mean_size": 6.0, "mean_absolute_difference_in_changes_between_members_as_percent_of_their_mean_size": 181.0}, "B2GP-PLYP-D3(BJ) against ωB97M-V": {"on_each_member's_sign": {"agree": 6, "disagree": 0}, "on_each_pair's_order": {"agree": 3, "disagree": 10, "too_close_to_tell": 2}, "mean_difference": 0.288, "mean_absolute_difference_as_percent_of_the_mean_size": 5.6, "mean_absolute_difference_in_changes_between_members_as_percent_of_their_mean_size": 291.9}, "CCSD(T) against ωB97M-V": {"on_each_member's_sign": {"agree": 4, "disagree": 0}, "on_each_pair's_order": {"agree": 1, "disagree": 4, "too_close_to_tell": 1}, "mean_difference": 0.13, "mean_absolute_difference_as_percent_of_the_mean_size": 2.6, "mean_absolute_difference_in_changes_between_members_as_percent_of_their_mean_size": 148.5}}}, {"quantity": "the threshold at 0 K of dissociative attachment, with the electron on what remains, in eV", "methods_and_checks": ["A threshold is the least energy that an electron has to bring for the parts at rest, with no barrier or resonance calculated, and a negative one means that the step gives out energy. Single points in PySCF, in a triple-zeta basis with diffuse functions (quadruple zeta for CCSD(T)), on ωB97X-D3(BJ) structures, with a shared spin–orbit shift and, unless the value is vertical, zero-point energy. A member may never have been made. Each ion has the lowest form that any start reached. Other isomers weren't searched for, and may lie lower. Thresholds of attachment aren't checked against measurements."], "members": [{"member": "e⁻ + MnCl(CO) → Mn(CO)⁻ (rearranged) + Cl", "note": "Mn(CO)⁻ has 1 new Mn–C contact at a bonding distance (2.06 Å). So this value isn't comparable with an intact ion's. In the reference determinant of CCSD(T), MnCl(CO) is a mixture of spins (⟨S²⟩ is 6.62, against 6.00 for a pure quintet), which makes CCSD(T) and B2GP-PLYP-D3(BJ) less sure. In ωB97M-V, Mn(CO)⁻ is a mixture of spins (⟨S²⟩ is 6.78, against 6.00 for a pure quintet), and no energy is corrected for that.", "ωB97M-V": 3.77, "PBE0-D3(BJ)": 3.92, "r²SCAN-D4": 4.07, "B2GP-PLYP-D3(BJ)": 3.69, "CCSD(T)": 3.7}, {"member": "e⁻ + MnCl(CO)2 → Mn(CO)2⁻ + Cl", "note": "The methods disagree on the spin of Mn(CO)2⁻: the quintet is lower in ωB97M-V, by up to 0.03 eV. The relaxed Mn(CO)2⁻ is taken as the triplet in every method. In the reference determinant of B2GP-PLYP-D3(BJ), MnCl(CO)2 is a mixture of spins (⟨S²⟩ is 6.59, against 6.00 for a pure quintet), which makes B2GP-PLYP-D3(BJ) less sure. Its own record has more doubts.", "ωB97M-V": 3.81, "PBE0-D3(BJ)": 3.4, "r²SCAN-D4": 3.12, "B2GP-PLYP-D3(BJ)": 3.6, "CCSD(T)": 3.65}, {"member": "e⁻ + MnCl(CO)3 → Mn(CO)3⁻ + Cl", "note": "The methods disagree on the spin of Mn(CO)3⁻: the singlet is lower in B2GP-PLYP-D3(BJ), by up to 0.24 eV. The relaxed Mn(CO)3⁻ is taken as the triplet in every method. The double hybrid lies 1.20 eV outside the other functionals' range for this value. Either side may be wrong, as where one determinant describes a species badly. Its own record has more doubts.", "ωB97M-V": 3.11, "PBE0-D3(BJ)": 2.57, "r²SCAN-D4": 2.69, "B2GP-PLYP-D3(BJ)": 4.31, "CCSD(T)": 3.24}, {"member": "e⁻ + MnCl(CO)4 → Mn(CO)4⁻ + Cl", "note": "ωB97M-V lies 0.54 eV outside the other functionals' range for this value, so the main value is unsure. In smaller compounds of transition metals where it did so, CCSD(T) usually lay towards the others. The double hybrid lies 0.90 eV outside the other functionals' range for this value. Either side may be wrong, as where one determinant describes a species badly.", "ωB97M-V": 2.08, "PBE0-D3(BJ)": 1.54, "r²SCAN-D4": 1.29, "B2GP-PLYP-D3(BJ)": 0.4}, {"member": "e⁻ + MnCl(CO)5 → Mn(CO)5⁻ + Cl", "note": "ωB97M-V lies 0.60 eV outside the other functionals' range for this value, so the main value is unsure. In smaller compounds of transition metals where it did so, CCSD(T) usually lay towards the others. The double hybrid lies 1.48 eV outside the other functionals' range for this value. Either side may be wrong, as where one determinant describes a species badly.", "ωB97M-V": 1.16, "PBE0-D3(BJ)": 0.55, "r²SCAN-D4": 0.29, "B2GP-PLYP-D3(BJ)": -1.18}], "agreement": {"margin": 0.05, "all methods": {"on_each_member's_sign": {"agree": 4, "disagree": 1}, "on_each_pair's_order": {"agree": 7, "disagree": 2, "too_close_to_tell": 1}}, "PBE0-D3(BJ) against ωB97M-V": {"on_each_member's_sign": {"agree": 5, "disagree": 0}, "on_each_pair's_order": {"agree": 9, "disagree": 0, "too_close_to_tell": 1}, "mean_difference": -0.39, "mean_absolute_difference_as_percent_of_the_mean_size": 16.2, "mean_absolute_difference_in_changes_between_members_as_percent_of_their_mean_size": 23.6}, "r²SCAN-D4 against ωB97M-V": {"on_each_member's_sign": {"agree": 5, "disagree": 0}, "on_each_pair's_order": {"agree": 9, "disagree": 0, "too_close_to_tell": 1}, "mean_difference": -0.494, "mean_absolute_difference_as_percent_of_the_mean_size": 22.0, "mean_absolute_difference_in_changes_between_members_as_percent_of_their_mean_size": 38.8}, "B2GP-PLYP-D3(BJ) against ωB97M-V": {"on_each_member's_sign": {"agree": 4, "disagree": 1}, "on_each_pair's_order": {"agree": 7, "disagree": 2, "too_close_to_tell": 1}, "mean_difference": -0.622, "mean_absolute_difference_as_percent_of_the_mean_size": 39.6, "mean_absolute_difference_in_changes_between_members_as_percent_of_their_mean_size": 124.2}, "CCSD(T) against ωB97M-V": {"on_each_member's_sign": {"agree": 3, "disagree": 0}, "on_each_pair's_order": {"agree": 2, "disagree": 0, "too_close_to_tell": 1}, "mean_difference": -0.0333, "mean_absolute_difference_as_percent_of_the_mean_size": 3.4, "mean_absolute_difference_in_changes_between_members_as_percent_of_their_mean_size": 41.4}}}]}